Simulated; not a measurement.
{"material": "amorphous SiO₂/largely crystalline HfO₂ with an oxide layer of 50% Mg and 50% Ti", "family": "dipole layers between amorphous silica and largely crystalline hafnia", "design": {"dopant": "Mg", "codopant": "Ti", "share": 50}, "added_cations_1e14_per_cm2": {"Mg": 3.63, "Ti": 3.63}, "method": "Learned potentials made this structure. NEP89 quenched the two films, and PET-MAD relaxed them, and then, with every mass set to 25 u, melted the middle of the stack at 5000 K, held it at 3200 K for 4.5 ps, cooled it to 1400 K in 9 ps and then to 100 K, and relaxed it. r²SCAN at 500 eV (PAW, Γ point, dipole correction) then relaxed it for up to 12 steps, towards 0.12 eV/Å. Atoms tagged 0 stayed where the potentials put them, and those tagged 2 moved as one body. The undoped stacks' and crystalline oxides' values were calculated beforehand in the DFT code, with the same PAW files. A threshold shift is the vacuum step of a blank, which is the same stack with a layer of HfO₂, less this stack's.", "check_against_measurements": "This method missed its check: for six elements, differences between mean shifts were 0.32 V off, where 0.25 was allowed and predicting no change gives 0.44. That supports a large change's direction, and not its size. The other quantities are unchecked. Measured with Ti alone, in other stacks: about +0.25 V for 1 nm of its oxide (Maeng et al., Applied Physics Letters 96, 082905, 2010).", "limits": "There is no silicon channel, gate metal or fixed charge, and the layer was put at the interface by hand. The potentials have no explicit long-range electrostatics. PET-MAD's energies favour large dipoles more than r²SCAN's do, so it probably exaggerates differences between layers. The slab's free faces can set its gap. The melt's height is fixed by an assumed volume for each oxide, which the added thickness mostly repeats.", "note": "This is one small glass. Its step scatters from glass to glass by 0.6 to 1.2 V, depending on the layer, so only the mean of many is a prediction. A state's shares are as the DFT code divides it among the atoms, and another division would give other shares.", "zero_of_the_shifts": "The blank only adds HfO₂ to HfO₂, which should shift nothing, yet its vacuum step lies 0.26 ± 0.05 V from that of the stack with no layer, for an unknown cause. So the zero of these shifts is unsure by about that much, and those from the blank were mostly more negative than the measured ones. This layer's mean shift is negative from the blank and positive from the stack with no layer, so the calculation doesn't show which way it moves a threshold.", "threshold_shift_of_all_cells_V": {"mean": -0.203, "standard_error": 0.084, "cells": 128, "mean_from_the_stack_with_no_layer": 0.062}, "r2SCAN": {"vacuum_step_hafnia_less_silica_eV": -1.276, "slab_gap_eV": 3.708, "highest_filled_state_shares": {"Si": 0.0, "O": 0.95, "Hf": 0.05, "Mg": 0.0, "Ti": 0.0}, "lowest_empty_state_shares": {"Si": 0.02, "O": 0.26, "Hf": 0.03, "Mg": 0.01, "Ti": 0.69}, "threshold_shift_V": -0.116, "largest_force_left_eV_per_angstrom": 0.114, "dopants": {"Mg": {"effective_coordination_number": 4.05, "oxygen_bond_angstrom": 2.016, "share_of_its_oxygens_on_Si": 0.25, "share_of_its_oxygens_on_Hf": 0.81}, "Ti": {"effective_coordination_number": 4.47, "oxygen_bond_angstrom": 1.878, "share_of_its_oxygens_on_Si": 0.39, "share_of_its_oxygens_on_Hf": 0.56}}, "Si_O_Si_bridges": 42, "oxygens_on_one_Si": 12, "O_O_bonds": 0}, "structure_from_the_learned_potentials": {"cell_angstrom": [10.5, 10.5, 28.0], "elements": "Si O O O O O O O O O Si Si O Si O O O O O Si O O Si Si Si O O Si O O O O O Si Si Si Si O O O Si O Si O O Si O Si O O O O O O O Si Si O O Si O Si Si O O Si O O O O O Si Hf Hf O Hf Hf O O O Hf O Hf O O O O O O O O O O O Hf Hf O O O O O O O O O O O Hf O O O Hf O Hf Hf O Hf O O Hf O Hf Hf O O Hf O O Hf O O Hf Hf O Hf O O O Hf O Hf O O Hf O O O Mg O O O O Mg O Ti Ti O Ti Mg Mg O O O Ti", "tags": "01001000000011111010000110011010001111010101011010101011001001100001111011121212221222222221112211222112122112121211121212221112211121211112122111111111111111111111", "positions_angstrom": [[1.001, 0.464, 6.082], [1.125, 7.328, 11.629], [0.733, 9.462, 5.456], [10.414, 1.648, 5.741], [0.616, 9.219, 9.832], [9.079, 9.995, 8.42], [3.467, 5.588, 7.295], [7.79, 6.24, 5.094], [2.524, 7.428, 5.469], [0.857, 7.606, 7.407], [3.625, 1.691, 6.546], [9.263, 5.832, 5.677], [4.154, 1.22, 15.698], [2.194, 10.138, 13.121], [5.206, 1.422, 13.166], [7.458, 5.114, 12.559], [2.074, 3.741, 14.478], [1.061, 4.887, 7.644], [6.814, 1.661, 15.418], [0.24, 6.236, 8.037], [2.949, 3.075, 7.033], [9.174, 3.035, 7.774], [0.988, 7.881, 5.805], [8.494, 4.45, 11.522], [3.188, 4.268, 11.084], [4.939, 6.402, 5.146], [7.831, 2.153, 5.716], [8.786, 1.551, 10.934], [5.942, 8.155, 11.832], [4.55, 7.909, 7.226], [4.92, 1.372, 10.359], [6.599, 3.22, 7.774], [0.977, 0.293, 7.688], [2.572, 4.368, 7.907], [5.457, 0.973, 14.727], [0.008, 10.468, 8.985], [0.596, 5.907, 11.119], [7.445, 9.073, 10.23], [10.41, 6.859, 5.084], [1.753, 0.7, 14.222], [3.802, 6.824, 6.261], [7.799, 2.095, 9.768], [9.294, 2.764, 6.15], [8.121, 4.582, 9.896], [5.089, 1.95, 5.878], [4.901, 8.164, 10.562], [2.994, 4.157, 9.457], [7.906, 3.385, 8.751], [1.634, 4.731, 11.516], [3.947, 0.714, 7.779], [3.212, 0.23, 12.016], [9.305, 6.053, 7.301], [10.171, 1.109, 10.13], [6.349, 5.993, 7.256], [3.538, 7.732, 11.282], [4.224, 1.465, 11.833], [7.565, 9.588, 8.75], [6.233, 4.165, 5.319], [0.108, 6.172, 9.627], [6.339, 5.727, 5.65], [6.504, 0.295, 8.524], [4.965, 0.386, 9.04], [0.317, 8.716, 11.335], [2.498, 0.951, 5.634], [7.126, 8.416, 7.731], [6.422, 2.822, 6.187], [9.533, 4.225, 5.425], [9.833, 5.376, 12.022], [5.535, 7.066, 9.514], [3.354, 2.817, 11.772], [4.567, 9.453, 9.658], [5.906, 7.376, 7.961], [8.791, 2.957, 18.815], [7.076, 0.102, 16.952], [6.996, 9.6, 19.281], [8.789, 7.12, 22.487], [5.302, 8.376, 18.638], [1.786, 8.374, 20.902], [1.755, 1.723, 17.065], [1.789, 0.4, 21.097], [3.538, 9.786, 21.386], [5.288, 8.374, 20.904], [7.117, 5.528, 17.581], [0.041, 5.97, 22.91], [3.538, 3.163, 22.857], [8.788, 5.648, 21.101], [0.038, 8.41, 22.859], [5.287, 3.124, 20.901], [7.034, 3.162, 22.857], [7.038, 8.412, 22.862], [3.54, 0.723, 22.911], [10.217, 5.74, 15.162], [3.391, 4.378, 19.255], [4.691, 7.294, 16.829], [3.538, 4.535, 21.386], [0.038, 9.785, 21.389], [4.246, 5.256, 11.707], [5.272, 4.672, 17.441], [0.039, 3.162, 22.855], [7.037, 0.723, 22.916], [1.789, 3.125, 20.901], [6.802, 6.957, 18.974], [0.069, 4.327, 19.089], [3.539, 5.972, 22.913], [3.634, 7.073, 19.095], [8.787, 8.374, 20.904], [5.29, 0.399, 21.097], [1.066, 2.18, 15.19], [1.947, 6.212, 13.787], [5.287, 5.649, 21.098], [3.557, 9.603, 19.258], [7.038, 9.785, 21.391], [8.732, 4.076, 17.054], [1.79, 7.12, 22.484], [1.852, 3.045, 18.73], [8.204, 0.393, 11.932], [6.076, 7.822, 15.238], [8.787, 0.398, 21.102], [4.802, 6.851, 13.945], [5.289, 1.87, 22.484], [7.167, 4.185, 19.236], [8.788, 1.87, 22.486], [5.288, 7.12, 22.487], [7.037, 5.973, 22.911], [10.072, 3.29, 14.329], [0.184, 0.302, 17.637], [1.871, 4.362, 17.155], [0.039, 0.723, 22.911], [1.789, 1.872, 22.484], [6.962, 8.496, 17.009], [0.057, 9.229, 19.181], [1.991, 8.354, 18.83], [7.037, 4.536, 21.386], [7.482, 1.652, 18.153], [0.039, 4.536, 21.385], [5.171, 10.229, 17.537], [8.953, 9.806, 17.325], [7.156, 6.102, 15.626], [8.508, 8.347, 18.729], [1.791, 5.65, 21.094], [0.064, 5.472, 17.166], [3.534, 8.413, 22.856], [8.787, 3.124, 20.902], [3.517, 5.718, 17.638], [1.957, 9.783, 17.337], [2.865, 8.847, 13.805], [8.986, 2.928, 11.81], [5.82, 6.127, 12.367], [1.522, 6.843, 17.57], [5.944, 9.915, 14.961], [9.111, 6.624, 17.88], [9.861, 1.423, 16.151], [5.227, 3.239, 18.899], [3.697, 1.901, 18.589], [3.522, 0.563, 17.388], [3.233, 7.22, 13.056], [9.317, 8.276, 11.72], [7.708, 9.05, 12.048], [8.532, 2.722, 15.473], [8.468, 6.247, 14.137], [0.026, 1.729, 18.998], [0.802, 9.8, 12.389], [7.584, 7.998, 13.749], [0.804, 4.788, 13.881]]}, "structure_after_r2SCAN": {"cell_angstrom": [10.5, 10.5, 28.0], "elements": "Si O O O O O O O O O Si Si O Si O O O O O Si O O Si Si Si O O Si O O O O O Si Si Si Si O O O Si O Si O O Si O Si O O O O O O O Si Si O O Si O Si Si O O Si O O O O O Si Hf Hf O Hf Hf O O O Hf O Hf O O O O O O O O O O O Hf Hf O O O O O O O O O O O Hf O O O Hf O Hf Hf O Hf O O Hf O Hf Hf O O Hf O O Hf O O Hf Hf O Hf O O O Hf O Hf O O Hf O O O Mg O O O O Mg O Ti Ti O Ti Mg Mg O O O Ti", "tags": "01001000000011111010000110011010001111010101011010101011001001100001111011121212221222222221112211222112122112121211121212221112211121211112122111111111111111111111", "positions_angstrom": [[1.001, 0.464, 6.082], [1.15, 7.484, 11.722], [0.733, 9.462, 5.456], [10.414, 1.648, 5.741], [0.623, 9.318, 9.902], [9.079, 9.995, 8.42], [3.467, 5.588, 7.295], [7.79, 6.24, 5.094], [2.524, 7.428, 5.469], [0.857, 7.606, 7.407], [3.625, 1.691, 6.546], [9.263, 5.832, 5.677], [4.214, 1.417, 15.587], [2.183, 10.341, 13.101], [5.156, 1.548, 13.013], [7.603, 5.301, 12.46], [2.253, 3.91, 14.06], [1.061, 4.887, 7.644], [6.874, 1.776, 15.17], [0.24, 6.236, 8.037], [2.949, 3.075, 7.033], [9.174, 3.035, 7.774], [0.988, 7.881, 5.805], [8.598, 4.538, 11.455], [3.302, 4.264, 11.016], [4.939, 6.402, 5.146], [7.831, 2.153, 5.716], [8.8, 1.624, 10.928], [5.928, 8.255, 11.844], [4.55, 7.909, 7.226], [4.886, 1.437, 10.278], [6.599, 3.22, 7.774], [0.977, 0.293, 7.688], [2.572, 4.368, 7.907], [5.459, 1.13, 14.561], [-0.002, 10.509, 8.986], [0.744, 6.072, 11.083], [7.444, 9.087, 10.226], [10.41, 6.859, 5.084], [1.872, 1.035, 14.087], [3.802, 6.824, 6.261], [7.766, 2.132, 9.792], [9.294, 2.764, 6.15], [8.215, 4.614, 9.838], [5.089, 1.95, 5.878], [4.905, 8.178, 10.567], [2.921, 4.149, 9.441], [7.906, 3.385, 8.751], [1.903, 5.052, 11.565], [3.947, 0.714, 7.779], [3.173, 0.244, 11.884], [9.305, 6.053, 7.301], [10.163, 1.196, 10.085], [6.349, 5.993, 7.256], [3.601, 7.567, 11.292], [4.141, 1.521, 11.72], [7.565, 9.588, 8.75], [6.233, 4.165, 5.319], [0.214, 6.309, 9.62], [6.339, 5.727, 5.65], [6.504, 0.295, 8.524], [4.958, 0.388, 9.027], [0.288, 8.845, 11.411], [2.498, 0.951, 5.634], [7.126, 8.416, 7.731], [6.422, 2.822, 6.187], [9.533, 4.225, 5.425], [10.016, 5.366, 11.903], [5.566, 7.102, 9.52], [3.172, 2.799, 11.67], [4.535, 9.472, 9.684], [5.906, 7.376, 7.961], [8.803, 3.075, 18.541], [7.085, 0.214, 16.7], [7.007, 9.725, 18.993], [8.761, 7.255, 22.186], [5.296, 8.483, 18.383], [1.758, 8.51, 20.601], [1.83, 1.726, 16.938], [1.761, 0.535, 20.796], [3.51, 9.922, 21.085], [5.26, 8.51, 20.603], [7.101, 5.634, 17.324], [0.013, 6.106, 22.609], [3.51, 3.299, 22.556], [8.76, 5.783, 20.8], [0.01, 8.545, 22.558], [5.259, 3.259, 20.6], [7.006, 3.298, 22.556], [7.01, 8.548, 22.561], [3.512, 0.859, 22.61], [10.197, 5.999, 14.923], [3.309, 4.518, 18.915], [4.644, 7.444, 16.578], [3.51, 4.67, 21.085], [0.01, 9.92, 21.088], [4.633, 4.956, 11.407], [5.233, 4.808, 17.154], [0.011, 3.297, 22.554], [7.009, 0.858, 22.614], [1.761, 3.26, 20.6], [6.785, 7.066, 18.708], [0.062, 4.429, 18.821], [3.511, 6.108, 22.612], [3.62, 7.183, 18.81], [8.759, 8.51, 20.603], [5.262, 0.534, 20.796], [1.286, 2.53, 15.136], [2.026, 6.44, 14.016], [5.259, 5.784, 20.796], [3.505, 9.731, 18.954], [7.01, 9.921, 21.09], [8.723, 4.194, 16.776], [1.762, 7.255, 22.183], [1.804, 3.128, 18.476], [8.242, 0.464, 11.92], [6.044, 7.96, 15.045], [8.759, 0.534, 20.8], [4.787, 6.892, 13.806], [5.261, 2.006, 22.183], [7.134, 4.28, 18.943], [8.76, 2.006, 22.185], [5.26, 7.256, 22.186], [7.009, 6.109, 22.61], [10.26, 3.59, 14.28], [0.187, 0.391, 17.315], [1.716, 4.277, 16.723], [0.011, 0.858, 22.61], [1.761, 2.007, 22.183], [6.954, 8.595, 16.773], [0.032, 9.332, 18.877], [1.952, 8.434, 18.523], [7.009, 4.671, 21.085], [7.552, 1.747, 17.867], [0.011, 4.671, 21.084], [5.198, 10.321, 17.321], [8.956, 9.9, 16.973], [7.109, 6.223, 15.396], [8.504, 8.463, 18.425], [1.763, 5.785, 20.793], [-0.003, 5.567, 16.837], [3.506, 8.549, 22.555], [8.759, 3.26, 20.601], [3.481, 5.86, 17.329], [1.941, 9.81, 17.024], [2.901, 9.09, 13.833], [9.003, 3.0, 11.81], [5.826, 6.12, 12.26], [1.522, 6.842, 17.336], [5.904, 10.055, 14.754], [9.089, 6.724, 17.618], [10.003, 1.6, 15.859], [5.176, 3.395, 18.608], [3.709, 2.004, 18.429], [3.535, 0.64, 17.252], [3.19, 7.441, 13.123], [9.311, 8.318, 11.727], [7.698, 9.147, 12.039], [8.628, 2.829, 15.193], [8.501, 6.439, 13.994], [0.001, 1.816, 18.708], [0.747, 9.926, 12.487], [7.627, 8.187, 13.697], [0.937, 4.984, 13.662]]}, "run_times": ["melt and quench of 2 cells with the learned potential PET-MAD, 64 runs (164 atoms): 3,174 to 5,339 s each on 4 vCPUs (AMD EPYC, Intel Xeon).", "r²SCAN relaxation, 128 runs (164 atoms): 105 to 850 s each on 16 vCPUs (AMD EPYC, Intel Xeon).", "HSE06 single point, 4 runs (164 atoms): 424 to 1,184 s each on 16 vCPUs (AMD EPYC, Intel Xeon)."]}